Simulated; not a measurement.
{"formula": "Y3MgRh3Zn2", "space_group": "Amm2", "property": "relaxed structure and formation energy", "method": {"name": "r²SCAN", "program": "dft", "known_error": "On alloys and other crystals with few anions or none in our tests, it missed measured formation enthalpies by 0.05 eV per atom and volumes by 1.5% on average. Its competing phases and elements may have used any of our builds. Put on one zero, their energies agreed within 0.13 meV per atom in nine of ten, but about one magnetic run in fifty ended in another state."}, "notes": ["A learned potential took the relaxation's first steps, and DFT finished it. No distortion of lower symmetry was looked for, except any that an order of spins or orbitals brings, so the crystal may be unstable against one.", "The hull is built from a list of measured and predicted phases of these elements, in the same method. Most of those were relaxed by a learned potential and then loosely by DFT, which in a few left the potential's cell as it was.", "In our tests the cohesive energies of 22 transition metals missed by 0.4 eV per atom on average, and a compound carries its elements' errors in proportion.", "The states at the Fermi level are averaged over about 0.1 eV.", "A label such as Y1 counts that element's sites, in the structure's order.", "The formation energy is relative to hcp Y (ferromagnetic in r²SCAN, unlike the real metal; the moments lower that metal by about 40 meV per Y atom), hcp Mg, fcc Rh and hcp Zn.", "Our list of phases has no other structure of this formula, so none was compared."], "structure": {"cell": {"a": 3.934, "b": 12.387, "c": 7.131}, "sites": [["Y", "2a", 0, 0, 0], ["Y", "4d", 0, 0.2108, 0.3981], ["Mg", "2b", 0.5, 0, 0.3649], ["Rh", "2a", 0, 0, 0.6133], ["Rh", "4e", 0.5, 0.1663, 0.1024], ["Zn", "4e", 0.5, 0.1239, 0.72]], "relaxed_in": "r²SCAN", "before_relaxation": {"source": "a calculated one from the Open Quantum Materials Database", "space_group": "Amm2", "cell": {"a": 3.968, "b": 12.436, "c": 7.171}, "sites": [["Y", "2a", 0, 0, 0], ["Y", "4d", 0, 0.2096, 0.3964], ["Mg", "2b", 0.5, 0, 0.3603], ["Rh", "2a", 0, 0, 0.609], ["Rh", "4e", 0.5, 0.1663, 0.1013], ["Zn", "4e", 0.5, 0.1242, 0.721]]}}, "values": {"formation_energy_eV_per_atom": -0.713, "energy_above_hull_meV_per_atom": 10, "cohesive_energy_eV_per_atom": 4.42, "band_gap_eV": 0.0, "states_at_fermi_level_per_eV_per_atom": 0.47, "unenhanced_sommerfeld_coefficient_mJ_per_K2_per_mol_of_atoms": 1.12, "density_g_per_cm3": 6.98, "volume_Å3_per_atom": 19.31, "magnetic_order": "none", "dimensions_of_bonding": 3, "is_polar": true, "nearest_neighbours_Å": {"Rh–Zn": 2.61, "Mg–Rh": 2.65, "Y–Rh": 2.76}, "neighbours": {"Y1": "5 Rh (1 at 2.76 and 4 at 2.94 Å), 4 Zn at 3.20 Å, 2 Mg at 3.26 Å and 2 Y at 3.65 Å", "Y2": "5 Rh (2 at 2.88, 2 at 2.94 and 1 at 3.03 Å), 4 Zn (2 at 3.11 and 2 at 3.21 Å), 2 Mg at 3.28 Å and 3 Y (1 at 3.65 and 2 at 3.70 Å)", "Mg": "4 Rh (2 at 2.65 and 2 at 2.78 Å), 2 Zn at 2.96 Å and 6 Y (2 at 3.26 and 4 at 3.28 Å)", "Rh1": "4 Zn at 2.61 Å, 2 Mg at 2.65 Å and 3 Y (1 at 2.76 and 2 at 3.03 Å)", "Rh2": "2 Zn at 2.73 and 2.78 Å, 1 Mg at 2.78 Å and 6 Y (2 at 2.88 and 4 at 2.94 Å)", "Zn": "4 Rh (2 at 2.61, 1 at 2.73 and 1 at 2.78 Å), 1 Mg at 2.96 Å, 1 Zn at 3.07 Å and 6 Y (2 at 3.11, 2 at 3.20 and 2 at 3.21 Å)"}, "shortest_distances_of_other_pairs_Å": {"Mg–Mg": 3.93, "Rh–Rh": 3.93}, "lowest_mixture_of_other_formulas": [{"formula": "YRhZn", "space_group": "Pnma", "share_of_atoms": 0.667, "formation_energy_eV_per_atom": -0.753, "structure_is_from": "the Materials Project"}, {"formula": "YMgRh", "space_group": "Pnma", "share_of_atoms": 0.333, "formation_energy_eV_per_atom": -0.664, "structure_is_by_analogy": true}], "energy_above_that_mixture_meV_per_atom": 10}, "notes_on_the_results": {"notes": ["No lower state came from starting with parallel or opposed spins."]}, "run_times": {"relaxation_and_ground_state": ["The learned potential PET-MAD, first guess at the structure, which DFT may not use (9 atoms): 13 s on 4 vCPUs (AMD EPYC).", "r²SCAN single point, 9 runs (9 atoms): from 12 s (192 k-points, light settings) to 30 s (180 k-points, spin-polarised, light settings) on 4 vCPUs (AMD EPYC), summing to 3.2 min.", "r²SCAN single point, 3 runs (18 atoms, spin-polarised, light settings): from 15 s to 19 s (both of those: 96 k-points) on 16 vCPUs (AMD EPYC), summing to 52 s.", "r²SCAN relaxation, 2 runs (9 atoms, 5 steps): 18 s (540 k-points) and 19 s (224 k-points) on 16 vCPUs (AMD EPYC).", "r²SCAN single point with band energies (9 atoms, 240 k-points, bands at 226 k-points): 11 s on 16 vCPUs (AMD EPYC).", "Together these used 40 vCPU-minutes."]}}